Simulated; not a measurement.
{"formula": "CoSi3P3", "space_group": "P2_1", "property": "lattice thermal conductivity", "of": {"temperature_K": 300}, "method": {"name": "the phonons' Boltzmann equation with three-phonon, four-phonon and isotope scattering, and wave-like tunnelling between branches, on forces from r²SCAN", "program": "The DFT code, phono3py 4.13 and FourPhonon 1.3, with our own scripts for the force constants", "known_error": "In our test of r²SCAN near 300 K on 44 crystals that are bonded in three dimensions, it lay typically 13% above single crystals' measured values and 50% above polycrystals', and one in ten was off by a factor of 2."}, "notes": ["The conductivity is a mean over directions, for the perfect lattice as it is at 0 K, whether or not that survives to this temperature.", "The force constants were fitted to the forces in 142 randomly displaced supercells, with Born charges found by perturbation theory with r²SCAN.", "The strongest bonds set the cubic forces' share, which says little of a loosely held atom.", "The carriers' medians are weighted by the heat that each mode carries, and that of the free path needn't be the product of the other two. These medians follow whichever modes still carry the heat, so more scattering can raise them.", "Branches are counted from the lowest at each wavevector.", "The phonons' mesh has 189 wavevectors, and a listed mode's share of the heat is that of all its equivalent wavevectors together. The modes nearest Γ also stand for the longer waves that the mesh misses, so their shares, and those of the lowest frequencies, depend on the mesh.", "Tunnelling between branches is in the conductivity, and is left out of the shares of the heat and of the medians.", "The grains' walls are taken to scatter every phonon. The values by axis within one grain include tunnelling.", "The crystal is taken as perfectly ordered, and any mixing of its elements on one kind of site, as in a solid solution, would usually lower the conductivity, and greatly if their masses differ widely.", "An element's sites are numbered in the order in which the structure lists them.", "Wavevectors q are in the reciprocal axes of the conventional cell.", "The remaining notes are on the crystal's structure and ground state.", "The gap in r²SCAN is typically 20 to 30% too narrow, by our tests."], "structure": {"cell": {"a": 5.903, "b": 5.712, "c": 12.747, "beta": 90.1}, "sites": [["Co", "2a", 0.0078, 0, 0.3784], ["Co", "2a", 0.4811, 0.0689, 0.8852], ["Si", "2a", 0.0634, 0.5364, 0.9276], ["Si", "2a", 0.0792, 0.369, 0.4542], ["Si", "2a", 0.1734, 0.5051, 0.1805], ["Si", "2a", 0.3613, 0.9503, 0.4272], ["Si", "2a", 0.3723, 0.9707, 0.7227], ["Si", "2a", 0.473, 0.9375, 0.1717], ["P", "2a", 0.0252, 0.1264, 0.6739], ["P", "2a", 0.124, 0.1423, 0.9264], ["P", "2a", 0.1315, 0.1107, 0.2196], ["P", "2a", 0.3463, 0.5778, 0.6797], ["P", "2a", 0.4134, 0.6973, 0.9506], ["P", "2a", 0.4391, 0.5527, 0.4277]], "relaxed_in": "r²SCAN", "starting_structure": "a calculated one from the Materials Project"}, "values": {"conductivity_W_per_m_K": 32, "conductivity_by_axis_W_per_m_K": {"a": 33, "b": 33, "c": 28}, "isotopically_pure_conductivity_W_per_m_K": 32, "conductivity_in_100_nm_grains_W_per_m_K": 13, "conductivity_by_axis_within_one_100_nm_grain_W_per_m_K": {"a": 14, "b": 14, "c": 11}, "frequency_below_which_heat_is_carried_in_100_nm_grains_cm-1": {"50%": 130, "90%": 221}, "percent_of_heat_by_the_lowest_three_branches_in_100_nm_grains": 50, "lattice_thermal_diffusivity_mm2_per_s": 15, "isochoric_heat_capacity_MJ_per_m3_K": 2.18, "heat_carriers": {"median_free_path_nm": 160, "median_speed_km_per_s": 4.5, "median_lifetime_ps": 30, "percent_of_heat_capacity_that_carries_half_the_heat": 0.99}, "frequency_below_which_heat_is_carried_cm-1": {"50%": 96, "90%": 171}, "percent_of_heat_by_frequency_cm-1": {"0 to 50": 11, "50 to 75": 25, "75 to 100": 16, "100 to 125": 17, "125 to 150": 13, "150 to 175": 9, "175 to 200": 3, "200 to 225": 2, "over 225": 4}, "percent_of_heat_by_branch": {"1": 29, "2": 24, "3": 17, "4": 5, "5": 9, "6": 2, "7 to 84": 14}, "modes_that_carry_the_most_heat": [{"branch": 3, "at": "q = (1/7, 0, 0)", "equivalent_wavevectors": 2, "frequency_cm-1": 71, "speed_km_per_s": 8.5, "lifetime_ps": 58, "percent_of_heat": 2.6}, {"branch": 3, "at": "q = (1/7, 1/9, 0)", "equivalent_wavevectors": 4, "frequency_cm-1": 82, "speed_km_per_s": 7.8, "lifetime_ps": 44, "percent_of_heat": 2.6}, {"branch": 1, "at": "q = (0, 1/9, 1/3)", "equivalent_wavevectors": 4, "frequency_cm-1": 55, "speed_km_per_s": 5.0, "lifetime_ps": 94, "percent_of_heat": 2.6}, {"branch": 2, "at": "q = (0, 0, 1/3)", "equivalent_wavevectors": 2, "frequency_cm-1": 47, "speed_km_per_s": 5.2, "lifetime_ps": 120, "percent_of_heat": 2.3}, {"branch": 1, "at": "q = (1/7, 1/9, 0)", "equivalent_wavevectors": 4, "frequency_cm-1": 53, "speed_km_per_s": 4.9, "lifetime_ps": 93, "percent_of_heat": 2.2}, {"branch": 2, "at": "q = (0, 1/9, 1/3)", "equivalent_wavevectors": 4, "frequency_cm-1": 62, "speed_km_per_s": 5.5, "lifetime_ps": 64, "percent_of_heat": 2.1}, {"branch": 1, "at": "q = (0, 1/9, 0)", "equivalent_wavevectors": 2, "frequency_cm-1": 29, "speed_km_per_s": 4.4, "lifetime_ps": 230, "percent_of_heat": 2.0}, {"branch": 3, "at": "q = (0, 1/9, 0)", "equivalent_wavevectors": 2, "frequency_cm-1": 58, "speed_km_per_s": 8.7, "lifetime_ps": 58, "percent_of_heat": 2.0}], "heat_capacity_weighted_anharmonic_linewidth_percent_of_frequency": 0.24, "cubic_forces_at_classical_thermal_displacements_percent_of_harmonic": 14, "four_phonon_percent_of_heat_carrying_phonons_scattering": 2, "tunnelling_percent_of_conductivity": 1}, "ground_state": {"method": "r²SCAN", "program": "dft", "energy_above_hull_meV_per_atom": 0, "magnetic_order": "none"}, "notes_on_the_results": {"notes": ["The conductivity would be 2% higher without four-phonon scattering, and unchanged in the relaxation-time approximation.", "Our own correction for the longest sound waves, which phono3py's mesh samples poorly, gives 15% of the conductivity.", "By the fitted force constants, the lowest optical mode at Γ is 117 cm⁻¹, moving the atoms mostly along b, with 43% of its kinetic energy on P (14% on P2 and 13% on P6), 41% on Si (13% on Si4 and 13% on Si1) and 16% on Co; and the lowest mode of the waves that double the cell, at q = (0, 0, 1/2), is 62 cm⁻¹, moving the atoms mostly along b, with 38% of its kinetic energy on P (13% on P6), 38% on Si (12% on Si4 and 11% on Si2) and 24% on Co (20% on Co1). A mode can be low because its atoms are heavy, so these shares needn't show which atom is held most loosely.", "A separate calculation of its harmonic spectrum, by frozen waves, found no imaginary mode at its own wavevectors."]}, "run_times": {"this_property": ["Drawing of randomly displaced supercells: 4 s on 4 vCPUs (AMD EPYC).", "r²SCAN single point, 146 runs: from 11 s (84 atoms, 6 k-points) to 49 s (140 atoms, 6 k-points) on 16 vCPUs, summing to 55 min.", "r²SCAN DFPT permittivity and Born charges with their ground state (28 atoms, 40 k-points, 168-point k-mesh for the density and further k-points of its own for the field's response): 5.0 min on 16 vCPUs (Intel Xeon).", "phono3py and FourPhonon, phonon Boltzmann transport with three-phonon scattering and randomly sampled four-phonon processes, after a fit of force constants to given forces (28 atoms, 189 three-phonon q-points): 21 min on 32 vCPUs (AMD EPYC).", "Together these used 27 vCPU-hours."]}}